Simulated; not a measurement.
{"formula": "RbOH·H2O", "space_group": "Cmc2_1", "property": "doping limits", "method": {"name": "r²SCAN supercells of the charged native defects, at one k-point, corrected for their size, and set against HSE06's band edges", "program": "VASP 6.6.1, with our DFT code for the band edges and the permittivity, and pydefect 0.10.1 for the correction", "known_error": "Where two crystals' limits differed by 0.75 eV or more, the one with the lower value had reached the higher measured carrier density in 26 of 26 p-type pairs, mostly against three oxides, and 36 of 47 n-type ones, and in wide gaps the limits can be too hopeful by 0.7 eV or more."}, "notes": ["The limits are from vacancies of Rb, O and H; the vacancy of a whole OH ion; interstitial Rb, O and H; the antisites O on Rb, O on H, Rb on O and H on O. Net charges are in brackets, with any spin. With its electrons paired, each is taken at its usual charges, or, if it has none, at growing charges of both signs, up to one that is too great for it, and beyond 4 only as far as its ions' full charges lead. Unpaired electrons are tried where one of those states has a level for them. A listed state needn't be the defect's stable one anywhere in the gap, and at a high charge may include carriers that the host traps beside it. No molecular ion was calculated as an interstitial. The supercell has 72 atoms, and its images lie 10.3 Å apart. There, at one mean-value k-point, away from Γ, VASP relaxed 58 defect structures with PBEsol, and then, with r²SCAN, each defect's best at each charge that it held. A relaxation stops, often at its first step in the second functional, once it is predicted to gain under 4 meV more in the first or 8 meV in the second, and that gain is counted. One that runs out of steps may have up to 50 meV left. The size correction (after Kumagai and Oba) uses a static permittivity of 5.1 to 8.0 by axis.", "A limit is the Fermi level at which the first of these native defects costs nothing, and says nothing of whether a dopant dissolves or is shallow.", "The remaining notes are on the crystal's structure and ground state.", "The gap in r²SCAN is typically 20 to 30% too narrow, by our tests."], "caution": "Some of these results are doubtful; see the notes after them.", "structure": {"cell": {"a": 4.225, "b": 10.909, "c": 5.973}, "sites": [["Rb", "4a", 0, 0.1526, 0], ["O", "4a", 0, 0.1592, 0.4905], ["O", "4a", 0, 0.4666, 0.1015], ["H", "4a", 0, 0.4892, 0.2582], ["H", "8b", 0.1914, 0.1088, 0.5355]], "relaxed_in": "r²SCAN", "starting_structure": "a calculated one from the Materials Project"}, "values": {"host_band_gap_eV": 6.14, "p_type_limit_above_valence_band_eV": 1.9, "n_type_limit_below_conduction_band_eV": 2.06, "growth_for_these_limits": "the best for each doping", "are_only_lower_bounds": true}, "ground_state": {"method": "r²SCAN", "program": "our DFT code", "energy_above_hull_meV_per_atom": 0, "magnetic_order": "none"}, "notes_on_the_results": {"notes": ["Aligned by the mean electrostatic potential, HSE06's valence-band top lies 0.79 eV below r²SCAN's, and its conduction-band bottom 0.28 eV above r²SCAN's, whose gap is 5.07 eV with the supercell's settings. The chemical potentials are bounded by the crystal's competing phases, calculated in our DFT code with r²SCAN at 0 K, and by H₂ and O₂ at 1000 K and 1 bar, with free energies from CODATA and the NIST-JANAF tables. Any lower form of its own formula is ignored.", "p-type limit: 1.90 eV, counted from the valence-band top into the gap. With the Fermi level there, interstitial H (+) costs nothing. This is in the growth that favours p-type doping most, with chemical potentials, counted from the elements at 0 K, of −1.91 eV for Rb, −1.10 eV for O and −1.21 eV for H, in equilibrium with O₂ gas at 1000 K and 1 bar and solid RbOH from the Materials Project.", "In that growth, with the Fermi level at the valence-band top, the formation energies, in the order in which the donors would pin it, are −1.90 eV for interstitial H (+), −1.85 eV for the OH vacancy (+), −3.28 eV for the O vacancy (2+), −1.20 eV for interstitial Rb (+), −0.71 eV for O on H (2+, spin 1/2), 0.46 eV for H on O (+), 0.71 eV for the O vacancy (+, spin 1/2), 0.75 eV for O on H (+), 1.50 eV for Rb on O (+) and 2.03 eV for O on Rb (+). For O on Rb (3+), O on Rb (2+), O on H (3+), Rb on O (3+) and Rb on O (2+) there is only a rough estimate from PBEsol, by which each would pin the Fermi level later. Interstitial H (+) has 1 O at 0.99 Å, and one O atom has moved 1.4 Å towards it.", "n-type limit: 2.06 eV, counted from the conduction-band bottom into the gap. With the Fermi level there, the H vacancy (−) costs nothing. This is in the growth that favours n-type doping most, with chemical potentials, counted from the elements at 0 K, of −1.41 eV for Rb, −2.11 eV for O and −0.71 eV for H, in equilibrium with H₂ gas at 1000 K and 1 bar and solid RbOH from the Materials Project.", "In that growth, with the Fermi level at the conduction-band bottom, the formation energies, in the order in which the acceptors would pin it, are −2.06 eV for the H vacancy (−), −3.03 eV for interstitial O (2−), −1.38 eV for the Rb vacancy (−), 0.10 eV for interstitial H (−), 0.72 eV for O on H (−), 0.97 eV for interstitial O (−, spin 1/2), 1.70 eV for O on Rb (−) and 6.85 eV for Rb on O (−). For O on Rb (3−) and O on H (3−) there is only a rough estimate from PBEsol, by which each would pin the Fermi level later. Around the H vacancy (−), one O atom nearby moves 1.0 Å away from the site, and then has 2 H at 1.07 Å, while one other O atom moves 0.6 Å away from the site.", "HSE06 often falls short in a gap this wide. DD-RSH-CAM, a hybrid whose exact exchange follows the crystal's screening in r²SCAN, puts the band edges 9.2 eV apart, by our DFT code and without spin–orbit coupling. In oxides that is often 0.5 eV or more too wide. With its edges in place of HSE06's, the same defects would give a p-type limit of 4.03 eV and an n-type limit of 2.97 eV. That can't be trusted across so large a difference, but the limits from HSE06 are probably too hopeful.", "The OH vacancy (2+), interstitial Rb (2+) and H on O (2+) are left out, since each doesn't hold that charge here, and takes electrons from the valence band or from distant atoms. Rb on O (3−) is left out, since it doesn't hold that charge here, and gives electrons to the conduction band or to distant atoms. Whether a defect holds a charge was tested only in PBEsol or r²SCAN, so a state that is left out might be held with the Fermi level between r²SCAN's band edge and HSE06's. One of the runs for each of O on Rb (3+) and O on H (3+) gave no usable energy, so a cheaper form may have been missed. A hole or an electron in a wide orbital that is made of a band's own states is taken to move with that band's edge from r²SCAN to HSE06. The formation energies above include that change, which is 0.55 eV for Rb on O (−).", "A separate study of interstitial H found a state at a charge of +1 that isn't counted here. In the same growth it would put the p-type limit at 2.09 eV, so the one that is given may be too hopeful.", "Another form of this crystal is 1 meV per atom lower, so this one may be unstable to a distortion that this supercell can't hold."]}, "run_times": {"this_property": ["Our DFT code, r²SCAN single point (12 atoms, 80 k-points): 7 s on 4 vCPUs (Intel Xeon).", "Our DFT code, HSE06 single point with band energies (12 atoms, 48 k-points, bands at 1 k-point): 20 s on 16 vCPUs (Intel Xeon).", "Our DFT code, r²SCAN single point with band energies (12 atoms, 144 k-points, bands at 4 k-points): 13 s on 4 vCPUs (Intel Xeon).", "Our DFT code, r²SCAN DFPT Γ-point phonons, permittivity and Born charges with their ground state (12 atoms, 80 k-points, further k-points of its own for the field's response): 17 s on 16 vCPUs (AMD EPYC).", "pydefect, finite-size charge corrections, 74 runs: 2 to 3 s each on 4 vCPUs, summing to 2.9 min.", "Our DFT code, r²SCAN DFPT permittivity and Born charges with their ground state (12 atoms, 80 k-points, further k-points of its own for the field's response): 10 s on 16 vCPUs (AMD EPYC).", "Our DFT code, RPA@r²SCAN dielectric matrix at one q-point with its ground state (12 atoms, 6 k-points, 1,235 empty bands, 150 eV screening cutoff): 43 s on 16 vCPUs (Intel Xeon).", "Our DFT code, DD-RSH-CAM single point (12 atoms, 48 k-points): 27 s on 16 vCPUs (Intel Xeon).", "Our DFT code, DD-RSH-CAM's screened stand-in single point with band energies (12 atoms, 48 k-points, bands at 1 k-point): 33 s on 16 vCPUs (Intel Xeon).", "Its runs, timed or not, include those on the perfect crystal, and any on an element, but not those behind its hull of competing phases."]}}